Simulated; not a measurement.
{"formula": "SnSe2", "space_group": "Fd-3m", "property": "orbital make-up of the electronic states", "method": {"name": "r²SCAN+rVV10, with Löwdin's projections of the states", "program": "our DFT code", "known_error": "In our tests on 61 crystals, our DFT code and VASP agreed within 0.05 eV on a centre and 1 point on a share nine times in ten, but another choice of orbitals often changes a share by 10 to 60% of itself, and typically moves a centre by 0.1 eV, or by 0.3 for an early metal's d and 0.7 for a metal's p."}, "notes": ["Our DFT code projects the states on free atoms' orbitals, made orthogonal by Löwdin's method, and our own script averages over energy, so counts and shares are approximate.", "A shell's centre is the mean energy of the middle 80% of its filled states, over all its element's atoms, and its marks are the means around their 10% and 90% points. Its count includes its share of the bonds, so a formally empty shell has one too.", "Energies are from the valence-band top, and states are counted down to −17 eV. A shell may have gaps between its marks, so its centre is a mean and needn't be a level. Weight in a distant band can pull a mark far out, and the centre too.", "The shares of the highest filled and the lowest empty state are means over any states that are degenerate with them. Those within 0.3 eV can differ, since a flatter band nearby can outweigh that state.", "The rest of the states lies in shells that aren't named, such as most elements' outer s, or in no orbital, as between the atoms.", "These states are calculated without spin–orbit coupling, which would split Se 4p and Sn 5p."], "caution": "The crystal's structure or ground state is in some doubt; see the notes after the results.", "values": {"filled_shells": {"Sn 5s": {"electrons_per_atom": 1.3, "centre_eV": -7.42, "lower_mark_eV": -13.3, "upper_mark_eV": -5.5}, "Sn 5p": {"electrons_per_atom": 2.1, "centre_eV": null, "lower_mark_eV": null, "upper_mark_eV": -1.7}, "Se 4p": {"electrons_per_atom": 4.4, "centre_eV": -1.97, "lower_mark_eV": -5.3, "upper_mark_eV": -0.3}}, "shares_within_0.3_eV_of_the_valence_band_top_percent": {"Se 4p": 97, "Sn 5p": 1, "the rest": 2}, "shares_within_0.3_eV_of_the_conduction_band_bottom_percent": {"Se 4p": 56, "Sn 5s": 37, "Sn 5p": 1, "the rest": 5}, "shares_of_the_highest_filled_state_percent": {"Se 4p": 98, "the rest": 2}, "shares_of_the_lowest_empty_state_percent": {"Se 4p": 57, "Sn 5s": 38, "the rest": 5}}, "structure": {"origin_choice": 2, "cell": {"a": 10.843}, "sites": [["Sn", "16c", 0, 0, 0], ["Se", "32e", 0.2501, 0.2501, 0.2501]], "relaxed_in": "r²SCAN+rVV10", "starting_structure": "a guess, made by putting other elements into another crystal's structure, and relaxing or resizing it with learned potentials"}, "ground_state": {"method": "r²SCAN+rVV10", "program": "our DFT code", "energy_above_hull_meV_per_atom": 6, "magnetic_order": "none"}, "notes_on_the_results": {"notes": ["Part of Sn 5p lies far down, among the s bands, which pull its lower mark down to −12.8 eV, and can pull its centre too, which comes out at −5.04 eV, so neither is given as a value.", "The remaining notes are on the crystal's structure and ground state.", "The crystal lies 6 meV per atom above another structure of this formula, a measured one (COD 1548807) in space group P-3m1.", "At its size, the gap in r²SCAN+rVV10 is typically 20 to 40% too narrow, by our tests, and can be under half the real one."]}, "run_times": {"this_property": ["Our DFT code, r²SCAN+rVV10 single point with density of states (12 atoms, 5×5×5 k-mesh, 9×9×9 k-mesh for the density of states): 13 s on 16 vCPUs (AMD EPYC)."]}}